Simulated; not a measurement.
{"formula": "Ba2MgZrS5", "space_group": "Cmc2_1", "property": "second-order optical susceptibility", "method": {"name": "r²SCAN perturbation theory to third order, for the electrons at low frequency with the ions held, on the structure from r²SCAN+rVV10", "program": "The DFT code, with our own scripts for the figures over directions", "known_error": "In our tests on CdTe, ZnGeP₂, GaAs and ZnO, whose gaps in r²SCAN are under 1.5 eV, the largest entries were 1.2, 1.2, 1.35 and 3.2 times those measured with infrared light (ZnO's by Zu et al., arXiv:2304.14532), and a smaller entry was far rougher."}, "notes": ["The response has local fields but no excitons, and keeps r²SCAN's own gap, which is about 1.4 eV on its k-mesh, though a mesh can miss the band edges.", "d is half of χ⁽²⁾, in Voigt's notation with x, y and z along a, b and c. Symmetry, and Kleinman's at low frequency, gives the entries that aren't listed, and all change sign in the inverted crystal.", "A powder's d is Kurtz and Perry's root mean square over orientations, which ignores phase matching. The largest d is a size, without its sign.", "The remaining notes are on the crystal's structure and ground state.", "The gap in r²SCAN+rVV10 is typically 20 to 30% too narrow, by our tests."], "structure": {"cell": {"a": 4.024, "b": 17.643, "c": 12.822}, "sites": [["Ba", "4a", 0, 0.1071, 0], ["Ba", "4a", 0, 0.1303, 0.378], ["Mg", "4a", 0, 0.4456, 0.2342], ["Zr", "4a", 0, 0.212, 0.6677], ["S", "4a", 0, 0.0644, 0.6317], ["S", "4a", 0, 0.283, 0.0366], ["S", "4a", 0, 0.3073, 0.3023], ["S", "4a", 0, 0.3515, 0.684], ["S", "4a", 0, 0.498, 0.9012]], "relaxed_in": "r²SCAN+rVV10", "starting_structure": "a calculated one from the Alexandria database"}, "values": {"powder_d_pm_per_V": 2.49, "largest_d_with_pump_and_harmonic_polarised_alike_pm_per_V": 4.5, "light_polarised_for_that_d": "at θ = 54° from z and φ = 0° from x", "d_pm_per_V": {"d31": -3.81, "d32": 0.83, "d33": -0.53}, "refractive_indices_for_light_polarised": {"along a": 2.469, "along b": 2.404, "along c": 2.234}, "miller_ratio_pm_per_V": 0.025}, "ground_state": {"method": "r²SCAN+rVV10", "program": "dft", "energy_above_hull_meV_per_atom": 39, "magnetic_order": "none"}, "notes_on_the_results": {"notes": ["Miller's ratio is the powder's d over the cube of the mean linear susceptibility. The run bounds its own numerical error at 0.03 pm/V in an entry of d."]}, "run_times": {"this_property": ["r²SCAN DFPT Raman tensors and χ⁽²⁾ with their ground state (18 atoms, 24 k-points, 162-point k-mesh for the density and further k-points of its own for the field's response): 5.7 min on 16 vCPUs (Intel Xeon)."]}}